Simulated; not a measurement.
{"formula": "PrBO3", "space_group": "Pnma", "property": "effective masses", "method": {"name": "r²SCAN without spin–orbit coupling or phonons, as the bare bands' conductivity masses, averaged over each edge's carriers at 300 K", "program": "Our DFT code and BoltzTraP2 26.3.1", "known_error": "We have no test with 4f electrons in the core, and in our tests against HSE06 with spin–orbit coupling, r²SCAN's mean masses were 8% off for the electrons of 12 semiconductors and 13% off for the holes of nine, which were mostly too light."}, "notes": ["A carrier's mass is the harmonic mean over directions.", "The distance to the next band is the least at one k-point, among the states within 0.1 eV of the edge.", "Real 4f levels, which are left out, can lie within the gap, and then take the place of a band edge.", "Coordinates of k are in the reciprocal axes of the conventional cell.", "The remaining notes are on the crystal's structure and ground state.", "Pr is calculated as trivalent, with its 4f electrons held in the core, so their moment and levels are left out. Its PAW file is pslibrary's, regenerated with an added f projector that was set by agreement with VASP.", "The gap in r²SCAN is usually too narrow, but the 4f levels that are left out, above all Pr's and Tb's, can really lie inside a wide gap, and make the real one narrower still."], "caution": "The crystal's structure or ground state is in some doubt; see the notes after the results.", "values": {"electron_mass_mₑ": 1.9, "electron_masses_by_direction_mₑ": {"along a": 1.1, "along b": 2.0, "along c": 6.0}, "electron_density_of_states_mass_mₑ": 3.7, "effective_density_of_conduction_states_at_300_K_per_cm3": 1.8e+20, "conduction_bottom_at": "near k = (0.31, 0, 0)", "distance_to_the_next_conduction_band_eV": 0.0, "hole_mass_mₑ": 1.3, "hole_masses_by_direction_mₑ": {"along b": 0.81, "along c": 1.0, "along a": 20}, "hole_density_of_states_mass_mₑ": 3.5, "effective_density_of_valence_states_at_300_K_per_cm3": 1.7e+20, "valence_top_at": "near k = (0.31, 0, 0)", "distance_to_the_next_valence_band_eV": 0.0}, "structure": {"cell": {"a": 5.799, "b": 5.074, "c": 8.178}, "sites": [["Pr", "4c", 0.2428, 0.25, 0.0846], ["B", "4c", 0.0837, 0.25, 0.7384], ["O", "4c", 0.0992, 0.25, 0.5717], ["O", "8d", 0.0878, 0.0167, 0.8234]], "relaxed_in": "r²SCAN", "starting_structure": "a calculated one from the Materials Project"}, "ground_state": {"method": "r²SCAN", "program": "our DFT code", "energy_above_hull_meV_per_atom": 0, "magnetic_order_without_4f_moments": "none"}, "notes_on_the_results": {"notes": ["The remaining notes are on the crystal's structure and ground state.", "Only estimates put some other structures of this formula higher, so one may still be lower. They rest on stored DFT results in VASP's r²SCAN, shifted by a fit to the scale of our DFT code's r²SCAN. Only the shift depends on structures that a learned potential relaxed."]}, "run_times": {"this_property": ["Our DFT code, r²SCAN single point with band energies, 6 runs (20 atoms, 36 k-points): from 8 s (bands at 194 k-points) to 13 s (bands at 320 k-points) on 16 vCPUs (AMD EPYC), summing to 64 s.", "Our DFT code, r²SCAN single point with band energies (20 atoms, 36 k-points, bands at 1 k-point): 10 s on 4 vCPUs (AMD EPYC).", "BoltzTraP2, band interpolation and Boltzmann transport (20 atoms, 6 bands, 600 irreducible k-points): 18 s on 4 vCPUs (Intel Xeon).", "Together these used 19 vCPU-minutes."]}}